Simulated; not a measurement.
{"formula": "C4H14Ga2N2Se5", "space_group": "C2/c", "property": "orbital make-up of the electronic states", "method": {"name": "r²SCAN+rVV10, with Löwdin's projections of the states", "program": "our DFT code", "known_error": "In our tests on 61 crystals, our DFT code and VASP agreed within 0.05 eV on a centre and 1 point on a share nine times in ten, but another choice of orbitals often changes a share by 10 to 60% of itself, and typically moves a centre by 0.1 eV, or by 0.3 for an early metal's d and 0.7 for a metal's p."}, "notes": ["Our DFT code projects the states on free atoms' orbitals, made orthogonal by Löwdin's method, and our own script averages over energy, so counts and shares are approximate.", "A shell's centre is the mean energy of the middle 80% of its filled states, over all its element's atoms, and its marks are the means around their 10% and 90% points. Its count includes its share of the bonds, so a formally empty shell has one too.", "Energies are from the valence-band top, and states are counted down to −12 eV, or −17 for Ga 4s. A shell may have gaps between its marks, so its centre is a mean and needn't be a level. Weight in a distant band can pull a mark far out, and the centre too.", "The shares of the highest filled and the lowest empty state are means over any states that are degenerate with them. Those within 0.3 eV can differ, since a flatter band nearby can outweigh that state.", "The rest of the states lies in shells that aren't named, such as most elements' outer s, or in no orbital, as between the atoms.", "These states are calculated without spin–orbit coupling, which would split Se 4p.", "The remaining notes are on the crystal's structure and ground state.", "The gap in r²SCAN+rVV10 is typically 20 to 30% too narrow, by our tests."], "caution": "Some of these results are doubtful; see the notes after them.", "structure": {"cell": {"a": 11.585, "b": 11.699, "c": 10.92, "beta": 109.26}, "sites": [["N", "8f", 0.2147, 0.0607, 0.1219], ["H", "8f", 0.0682, 0.0826, 0.9508], ["H", "8f", 0.131, 0.2602, 0.8837], ["H", "8f", 0.1414, 0.2755, 0.047], ["H", "8f", 0.1711, 0.0995, 0.1799], ["H", "8f", 0.2116, 0.0587, 0.9295], ["H", "8f", 0.1924, 0.4284, 0.8401], ["H", "8f", 0.1995, 0.0274, 0.6235], ["Ga", "8f", 0.1222, 0.2715, 0.4009], ["C", "8f", 0.1651, 0.1048, 0.9867], ["C", "8f", 0.183, 0.2328, 0.9824], ["Se", "4e", 0, 0.1335, 0.25], ["Se", "8f", 0.0125, 0.4521, 0.3628], ["Se", "8f", 0.1777, 0.2207, 0.6265]], "relaxed_in": "r²SCAN+rVV10", "starting_structure": "a measured one from the Crystallography Open Database"}, "values": {"filled_shells": {"N 2p": {"electrons_per_atom": 3.7, "centre_eV": -8.69, "lower_mark_eV": -9.9, "upper_mark_eV": -5.3}, "H 1s": {"electrons_per_atom": 0.6, "centre_eV": -6.68, "lower_mark_eV": -10.1, "upper_mark_eV": -3.9}, "Ga 4s": {"electrons_per_atom": 1.0, "centre_eV": -6.76, "lower_mark_eV": -13.1, "upper_mark_eV": -4.3}, "Ga 4p": {"electrons_per_atom": 1.4, "centre_eV": -3.64, "lower_mark_eV": -11.6, "upper_mark_eV": -1.3}, "C 2p": {"electrons_per_atom": 2.9, "centre_eV": -5.88, "lower_mark_eV": -9.3, "upper_mark_eV": -3.9}, "Se 4p": {"electrons_per_atom": 4.5, "centre_eV": -1.84, "lower_mark_eV": -4.7, "upper_mark_eV": -0.4}}, "shares_within_0.3_eV_of_the_valence_band_top_percent": {"Se 4p": 94, "Ga 4p": 1, "N 2p": 1, "H 1s": 1, "C 2p": 1, "Ga 4s": 1, "the rest": 2}, "shares_within_0.3_eV_of_the_conduction_band_bottom_percent": {"Se 4p": 83, "Ga 4p": 3, "Ga 4s": 1, "H 1s": 1, "the rest": 13}, "shares_of_the_highest_filled_state_percent": {"Se 4p": 95, "N 2p": 1, "Ga 4p": 1, "C 2p": 1, "Ga 4s": 1, "H 1s": 1, "the rest": 2}, "shares_of_the_lowest_empty_state_percent": {"Se 4p": 82, "Ga 4p": 2, "Ga 4s": 1, "the rest": 14}}, "ground_state": {"method": "r²SCAN+rVV10", "program": "our DFT code", "energy_above_hull_meV_per_atom": 8, "magnetic_order": "none"}, "notes_on_the_results": {"notes": ["What a shell has below the lowest energy that is counted, as in the 2s bands of N, O and F, is left out, so its count can be short. That limit may run through a band here, so the marks and centres of H 1s and Ga 4p may depend on it."]}, "run_times": {"this_property": ["Our DFT code, r²SCAN+rVV10 single point with density of states (54 atoms, 48 k-points, 294-point k-mesh for the density of states): 1.8 min on 16 vCPUs (AMD EPYC)."]}}